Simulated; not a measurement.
{"material": "an amorphous solid of 53.5% N, 46.5% Si by atoms, at 2.68 g/cm³", "nominal_atomic_percent": {"N": 53.5, "Si": 46.5}, "how_its_cells_were_made": "Learned potentials (NEPs) cooled 6 melts of about 101 atoms (starting temperature 4300 to 5100 K) at 7.7 to 30 K/ps, at the stated density. Of several coolings of each, the amorphous one of lowest energy was annealed by the learned potential PET-MAD. The amorphous ones were 4 from NEP89 and 2 from the NEP fitted to PBEsol. VASP, in r²SCAN+rVV10 without spin, then relaxed each glass's atoms at 0 K. Springs hindered gas molecules from forming while it was hot. The density is an input. So fast a quench leaves far more dangling bonds than a real film has, and the composition may really crystallise or unmix.", "cell": "Number 3 of 6. One cell's values scatter about the glass's.", "atoms_in_the_cell": {"N": 54, "Si": 47}, "structure": {"method": "A learned potential's quench, last relaxed in r²SCAN+rVV10 by our DFT code.", "cubic_cell_side_angstrom": 10.876, "positions_angstrom": {"N": [[0.78, 8.54, 3.56], [0.64, 3.8, 2.64], [2.24, 2.9, 8.64], [1.96, 0.16, 2.4], [10.07, 1.88, 1.4], [4.2, 7.3, 0.5], [5.3, 6.41, 3.11], [8.98, 6.27, 6.36], [2.18, 10.59, 7.8], [7.04, 6.53, 0.96], [2.7, 2.47, 3.73], [4.64, 0.96, 8.5], [5.79, 9.13, 1.83], [4.61, 0.31, 3.84], [2.61, 6.36, 4.31], [10.78, 6.32, 3.94], [0.51, 2.07, 6.55], [8.18, 7.51, 9.42], [6.28, 10.12, 9.85], [1.67, 6.75, 1.46], [6.85, 4.8, 5.31], [6.72, 2.34, 9.98], [4.98, 10.04, 6.39], [6.28, 5.16, 9.37], [7.19, 8.66, 7.32], [1.79, 8.55, 10.11], [0.02, 4.76, 8.0], [9.65, 3.92, 5.04], [7.02, 10.63, 4.25], [7.98, 3.46, 7.39], [2.49, 2.37, 0.79], [4.36, 4.23, 4.85], [1.95, 4.36, 6.11], [6.08, 0.72, 1.39], [10.09, 10.75, 3.52], [3.2, 1.89, 6.31], [10.73, 6.64, 10.09], [10.44, 9.46, 8.76], [3.73, 10.3, 0.21], [1.81, 0.06, 4.89], [3.34, 4.76, 2.14], [1.04, 0.29, 10.49], [3.24, 4.89, 10.22], [6.66, 7.57, 5.19], [6.16, 1.97, 5.92], [4.03, 8.71, 8.7], [7.73, 0.72, 8.08], [4.77, 3.8, 7.63], [8.9, 1.13, 5.64], [0.43, 3.95, 10.67], [9.2, 8.82, 5.15], [9.31, 4.83, 2.09], [8.66, 4.76, 9.9], [9.1, 7.86, 2.39]], "Si": [[9.92, 7.72, 8.97], [7.72, 1.79, 6.76], [7.52, 6.11, 10.19], [0.67, 7.71, 0.34], [3.46, 8.66, 10.38], [10.62, 6.34, 7.12], [2.07, 6.14, 6.03], [1.8, 0.81, 6.44], [8.12, 7.81, 6.1], [6.31, 0.86, 9.07], [5.62, 3.73, 5.94], [10.34, 1.52, 3.05], [3.96, 5.45, 3.63], [7.47, 9.06, 9.01], [7.41, 3.8, 9.1], [2.36, 0.54, 0.71], [3.12, 5.9, 0.8], [5.71, 8.39, 6.43], [8.4, 4.65, 6.08], [6.63, 2.34, 0.92], [10.32, 4.73, 3.57], [2.12, 3.47, 10.28], [3.97, 10.28, 7.85], [5.59, 7.38, 1.61], [6.7, 6.2, 4.15], [10.26, 0.35, 0.34], [4.61, 5.15, 8.85], [3.79, 2.38, 7.88], [1.11, 3.54, 7.4], [10.17, 2.27, 5.29], [5.63, 0.39, 5.27], [2.33, 3.33, 2.29], [1.4, 6.95, 3.21], [0.91, 10.2, 3.57], [10.39, 5.01, 9.66], [1.18, 9.95, 9.2], [4.01, 7.21, 7.62], [10.04, 7.93, 3.83], [9.57, 8.92, 0.94], [5.96, 10.57, 2.86], [10.43, 3.67, 1.27], [9.06, 10.59, 9.17], [2.98, 3.27, 5.24], [5.47, 10.25, 0.48], [2.95, 0.77, 3.74], [8.26, 6.3, 2.22], [8.75, 10.51, 4.68]]}}, "density": {"method": "It's an input.", "g_per_cm3": 2.68}, "pressure": {"method": "The static pressure at that density, in r²SCAN+rVV10 by our DFT code.", "known_error": "It was within 1.5 GPa of VASP's in 19 films. It depends on the quench, and isn't a prediction of a deposited film's stress.", "caution": "Some of these results are doubtful; see the notes after them.", "gpa": -11.0, "notes_on_the_results": {"caution": ["At this density the quenched network is strongly stretched, so the values below aren't those of a film that is free of stress."]}}, "thermal_conductivity": {"method": "Calculated by the harmonic theory of Allen and Feldman, in r²SCAN+rVV10 without spin, by our plane-wave PAW DFT code. That relaxed the cell's atoms again at its volume, to 0.003 eV/Å, and found its force constants by perturbation theory, at 500 eV and the k-point (¼, ¼, ¼). They were interpolated to 4×4×4 wavevectors. The long-ranged forces of the Born charges are left out in this cell, where the filled and empty levels at that k-point, which may be a defect's, lie within 0.5 eV, and the levels there are smeared by 0.05 eV. A mode's diffusivity sums its couplings to the others by the heat flux, and we gave that sum's delta function a Gaussian's standard deviation of 1.7 meV, which is four spacings of the lower half of the modes. The modes have Bose–Einstein statistics, and the structure is frozen at every temperature. Anharmonicity, the long free paths of sound waves, any electrons' heat and a film's interfaces are left out.", "known_error": "It failed its check, and can read far too low. For 17 films of silicon nitride, silicon and carbon at room temperature, it gave a median 0.7 of the measured value, and 0.4 to 1.0 for eight in ten. It told them apart no better than one constant does. Hydrogenated silicon came out at a third of the measured value, and a bulk diamond-like carbon at under a tenth. Three carbon films read 0.8 to 1.5 at room temperature, and 0.4 to 0.9 at 100 K.", "cautions": ["Some of these results are doubtful; see the notes after them."], "at_300_k_w_per_m_k": 1.3, "along_x_y_and_z_at_300_k_w_per_m_k": [1.22, 1.32, 1.35], "by_temperature_w_per_m_k": {"100 K": 0.5, "150 K": 0.796, "200 K": 1.02, "250 K": 1.18, "300 K": 1.3, "400 K": 1.45, "500 K": 1.54, "600 K": 1.59}, "notes_on_the_results": {"cautions": ["In this cell, halving or doubling the Gaussian changes the value at 300 K by 10%.", "In this cell, halving or doubling the Gaussian changes the value at 100 K by 24%."]}}, "run_times": ["r²SCAN+rVV10 relaxation, perturbation theory and Allen–Feldman sums in our DFT code (101 atoms): 592 s on 16 vCPUs (AMD EPYC)."]}